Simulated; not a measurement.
{"formula": "NiI2", "space_group": "R-3m", "property": "relaxed structure and ground state", "method": {"name": "optB86b-vdW", "program": "VASP 6.6.1", "in_general": "The crystal is relaxed with density functional theory in VASP, a plane-wave PAW code, using optB86b-vdW, a nonlocal van der Waals functional, with spin. DFT starts from a learned potential's guess (PET-MAD or PET-OMat) where that lies near the starting structure, and from the starting structure too where the guess goes far. A few collinear magnetic orders are tried wherever a moment survives, and the relaxation keeps the starting symmetry unless such an order lowers it. All this is at 0 K, for perfectly ordered crystals, without zero-point energy, spin–orbit coupling or a Hubbard U. VASP gives the energies, forces and stresses, and our own optimiser moves the atoms and the cell, with the stress corrected for the finite cutoff.", "caveats": ["Spin–orbit coupling, which is left out, may narrow or close this gap. In our tests on 207 iodides, pooled over methods from PBE and r²SCAN to hybrids and G₀W₀, it took 0.2 eV off the gap in the median, and up to 0.5.", "This functional's exchange is a GGA's, which makes a magnetic insulator's gap far too narrow, or closes it. In our test rev-vdW-DF2 gave NiCl₂ 1.0 eV, where HSE06 gave 4.2."]}, "notes": ["This functional's exchange is a GGA's, which makes a magnetic insulator's gap far too narrow, or closes it. In our test rev-vdW-DF2 gave NiCl₂ 1.0 eV, where HSE06 gave 4.2."], "values": {"volume_Å3_per_atom": 28.13, "density_g_per_cm3": 6.15, "formation_energy_eV_per_atom": -0.119, "band_gap_eV": 0.22, "least_direct_gap_eV": 0.51, "magnetic_order": "antiferromagnetic", "net_spin_moment_μB_per_formula_unit": 0.0, "largest_atomic_spin_moment_μB": 1.19}, "structure": {"cell": {"a": 3.92, "c": 19.027}, "sites": [["Ni", "3a", 0, 0, 0], ["I", "6c", 0, 0, 0.2542]], "relaxed_in": "optB86b-vdW", "starting_structure": "a calculated one from the Materials Project", "before_relaxation": {"space_group": "R-3m", "cell": {"a": 3.955, "c": 21.024}, "sites": [["Ni", "3a", 0, 0, 0], ["I", "6c", 0, 0, 0.2605]]}}, "notes_on_the_results": {"notes": ["Relaxed NiI₂: space group R-3m, 3 atoms in the primitive cell, 28.13 Å³ per atom, 6.15 g/cm³", "Neighbours: Ni has 6 I at 2.72 Å [NiI₆ octahedron]. I has 3 Ni at 2.72 Å. The shortest Ni–Ni distance is 3.92 Å.", "The strongest bonds, judged by their lengths, form layers, and the shortest contact between those is I–I at 4.03 Å.", "Formation energy: −0.119 eV per atom, from ferromagnetic fcc Ni (space group Fm-3m) and solid I₂ (space group Cmce).", "Magnetism: antiferromagnetic, with no net moment. Spins are parallel out to 3.92 Å, and opposed in all of the Ni–Ni pairs at 6.73 Å and in none at 6.79 Å. The spins form alternating (001) layers, 6.3 Å apart. The moments within atomic spheres, whose radii are about 0.4 of each atom's shortest bond and so grow with it, are Ni ±1.19, I ±0.21 μB.", "This is the lowest state found from 14 collinear starts. On one structure close to the final one, rougher runs with fewer k-points give the states these energies in meV per Ni, by the share of Ni–Ni pairs that are opposed: this order (none at 3.92 Å and all at 6.73 Å), −43; 2/3 at 3.92 Å and 1/3 at 6.73 Å, −8.7; parallel, 0; 2/3 at 3.92 Å and 2/3 at 6.73 Å, +24. With each relaxed and with the full k-points, this state lies 36 meV per Ni below parallel spins.", "Band gap (optB86b-vdW): 0.22 eV, indirect. The least direct gap is 0.51 eV. That is in the zone of the magnetic cell, which is twice as large as the crystal's primitive cell and folds its bands. Spin–orbit coupling, which is left out, may narrow or close this gap. In our tests on 207 iodides, pooled over methods from PBE and r²SCAN to hybrids and G₀W₀, it took 0.2 eV off the gap in the median, and up to 0.5."]}, "run_times": {"this_calculation": ["VASP, optB86b-vdW single point, 19 runs (light settings): from 15 s (3 atoms, 200 k-points) to 2.5 min (12 atoms, 64 k-points, spin-polarised) on 16 vCPUs, summing to 14 min.", "The learned potential PET-OMat, finite-difference Hessian to precondition DFT's relaxation, 10 runs: from 8 s (6 atoms) to 12 s (3 atoms) on 4 vCPUs (AMD EPYC), summing to 93 s.", "VASP, optB86b-vdW relaxation, 10 runs: from 67 s (3 atoms, 256 k-points, 4 steps) to 9.1 min (12 atoms, 36 k-points, spin-polarised, 6 steps) on 16 vCPUs, summing to 53 min.", "VASP, optB86b-vdW single point with band energies (6 atoms, 128 k-points, bands at 136 k-points, spin-polarised): 2.8 min on 16 vCPUs (AMD EPYC).", "Together these used 19 vCPU-hours."]}}